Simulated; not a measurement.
{"formula": "LiBa3Os2O9", "space_group": "P6_3/mmc", "property": "magnetic ground state among collinear orders", "method": {"name": "r²SCAN", "program": "dft", "known_error": "On oxides and halides that come out as metals without a U in our tests, it told rightly whether a magnet has a net moment or is an antiferromagnet in 25 of 44, and gave moments to 32 of 38 that have no magnetic order. Its competing phases and elements may have used any of our builds. Put on one zero, their energies agreed within 0.13 meV per atom in nine of ten, but about one magnetic run in fifty ended in another state."}, "notes": ["The moments are spins alone, and a site's is that within a sphere whose radius is about 0.4 of its atom's shortest bond. That holds only a third to three quarters of a 4d or 5d ion's spin.", "A label such as O2 counts that element's sites, in the structure's order.", "The values with spin–orbit coupling rest on a further run, with no atom moved and the spins started along c. All the others leave it out.", "The polarisation is averaged over about 0.1 eV.", "A real form can lie above another if it is made at high pressure or temperature. DFT can also misrank two forms, as r²SCAN puts rutile above anatase, and hcp Co above bcc.", "Without a U, r²SCAN can turn an insulating oxide or halide with moments into a metal.", "The magnetic orders were compared without spin–orbit coupling, which is strong on Os, and can change which is lowest.", "r²SCAN can give a metal moments that are too large, or that the real one lacks, and can choose the wrong order."], "caution": "Some of these results are doubtful; see the notes after them.", "values": {"magnetic_order": "ferromagnetic", "kind_of_order_is_decided_in_this_method": true, "net_moment_μB_per_formula_unit": 3.0, "magnetisation_T": 0.17, "site_moments_μB": {"Os": 0.63, "O2": 0.11}, "spin_polarisation_at_fermi_level_percent": 100, "whole_band_gap_of_the_insulating_spin_eV": 1.08, "with_spin_orbit": {"sizes_of_spin_moments_μB": {"Os": 0.61}, "net_spin_moment_μB_per_formula_unit": 2.98}, "without_it_on_the_same_k_points": {"sizes_of_spin_moments_μB": {"Os": 0.63}, "net_spin_moment_μB_per_formula_unit": 3.0}, "list_of_orders": [{"order": "parallel spins", "energy_meV_per_magnetic_atom": 0}, {"order": "spins opposed in none of the Os–Os pairs at 2.52 Å and all at 5.62 Å", "energy_meV_per_magnetic_atom": 5.2}, {"order": "spins opposed in all of the Os–Os pairs at 2.52 Å and none at 5.62 Å", "energy_meV_per_magnetic_atom": 9.9}, {"order": "spins opposed in half of the Os–Os pairs at 2.52 Å and 1/3 at 5.62 Å", "energy_meV_per_magnetic_atom": 14.5}]}, "structure": {"cell": {"a": 5.82, "c": 14.042}, "sites": [["Li", "2a", 0, 0, 0], ["Ba", "2b", 0, 0, 0.25], ["Ba", "4f", "1/3", "2/3", 0.0867], ["Os", "4f", "1/3", "2/3", 0.6604], ["O", "6h", 0.5075, 0.015, 0.25], ["O", "12k", 0.1768, 0.3536, 0.588]], "relaxed_in": "r²SCAN", "starting_structure": "a measured one from the Crystallography Open Database"}, "ground_state": {"method": "r²SCAN", "program": "dft", "energy_above_hull_meV_per_atom": 15}, "notes_on_the_results": {"notes": ["By their coarse meshes of k-points, the list's energies can be several meV off.", "The crystal lies 15 meV per atom above another structure of this formula, one from Alexandria in space group P-3m1.", "This is the lowest state found from 15 collinear starts. The list's distances and energies, per Os, are from rougher runs with fewer k-points, on the structure relaxed from parallel spins. The list leaves out further states, from +17.3 up.", "The Os ions lie on a symmetry axis and, by a rough count from the net moment, may have their d level partly filled. Uniform strains that split it led to no clearly lower state, but no run started from a Jahn–Teller distortion that alternates from ion to ion. So r²SCAN could have missed a gap that needs such a distortion, or an order of the orbitals or charges.", "The ground state's Fermi level lies about 0.3 eV below a gap of about 0.5 eV, with 2 holes between them for every 30 atoms. It is a half-metal, with its gap in the minority spin."]}}